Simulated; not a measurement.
{"property": "adsorption energy", "adsorbate": "MeSH", "adsorbate_name": "methanethiol", "adsorbate_formula": "CH4S", "surface": "Ru(0001), with a full layer of H in fcc hollows", "series": ["Adsorption of H2S and the thiols, RSH, on Ru(0001), with a full layer of H in fcc hollows, changing the group R", "Adsorption of MeSH on Ru(0001), changing how the surface is ended"], "definition": "The energy of the slab with one adsorbate, less those of the relaxed clean slab and the free adsorbate, so that a negative one means binding. It has no zero-point, thermal or spin–orbit term.", "method": "Plane-wave PAW DFT, with a dipole correction and Gaussian smearing of 0.2 eV, extrapolated to none. r²SCAN+rVV10 relaxed the slabs at a cutoff of 570 eV with a shifted 2×2 mesh, and their energies are single points with a shifted 3×3 mesh. rev-vdW-DF2, vdW-DF2 and RPBE each relaxed the lowest structure and its references again, with no search of its own (so a looser form may be lower in it) and with the slab scaled to its own lattice, at 510 eV (570 for vdW-DF2). The free adsorbate is in a box, at Γ with 0.01 eV of smearing. The DFT code's cutoffs are the middle of a smooth edge, and its single points have its search for lower electronic states. The slab's runs have no spin.", "slab": "The slab was cut from the bulk crystal, with 4 atomic layers. The lowest 2 are held at the bulk's places. Its cell has 64 Ru and 16 H, and one adsorbate on one side, which is 0.99 per nm².", "search": "The learned potential PET-MAD with D3 and another learned potential proposed poses from 208 starts and 48 further moves. DFT took a few steps in 10 trials, and went on to relax 4. The search was for the whole molecule, and didn't look for its reactions, whose products may lie much lower. Starts were put in contact, so a barrier may lie between the gas and a structure here.", "known_errors": "This sort of face wasn't checked against measurements. On others r²SCAN+rVV10 mostly bound small adsorbates too strongly, with mean errors of 23% for atoms, radicals and CO on bare metals, 31% for other molecules there and 41% on bare conducting compounds. Against the RPA on its own structures, on Cu, Ru, Mo and TiN, r²SCAN+rVV10 bound molecules more strongly by 0.42 eV on average (44%, in 38 cases), and atoms and radicals by 0.45 eV (12%, in 17). rev-vdW-DF2 did so by 21% and 13%. In 70 random cases, two searches that were at least as thorough as this one differed by over 0.05 eV in five (by up to 1.2 eV, or about 50%), and in a sixth only one of them found a minimum with the molecule whole. So a lower structure is missed in a few per cent or more. In 25 cases, 1.3 to 2 times the area moved the energy by 0.02 eV on average (1%), and 0.19 at most. On ten metallic faces two more held layers moved CO's and O's energies by 0.06 eV on average (2%), and by 0.13 at most.", "adsorption_energy_eV": {"r²SCAN+rVV10": -0.4, "rev-vdW-DF2": -0.35, "vdW-DF2": -0.29, "RPBE": -0.02}, "agreement": "The 4 functionals agree on the sign. They span 0.38 eV, or 95% of r²SCAN+rVV10's value.", "in_r²SCAN+rVV10": {"geometry": {"about": "A bond here is a distance within 0.4 Å of the sum of two covalent radii, or 0.3 Å with H.", "binding": "Its S is bonded to 1 Ru of the surface.", "bonds_to_the_surface": {"adsorbate S (which had bonds to 1 C and 1 H) to surface Ru (which had 3 H among its neighbours)": {"ang": [2.71], "bond_index_ICOBI": [0.23]}}, "height_of_its_lowest_S_over_the_outermost_Ru_ang": 2.82, "its_most_changed_bonds_free_and_adsorbed_ang": {"S–C": [[1.813, 1.808]], "S–H": [[1.342, 1.347]], "C–H": [[1.088, 1.09], [1.087, 1.088], [1.088, 1.089]]}, "angles_free_and_adsorbed_deg": {"at its bonded S": [[97.0], [97.2]]}, "largest_move_in_the_slab_but_for_H_ang": {"Ru": 0.12}, "shortest_distance_to_its_periodic_images_ang": 7.54}, "parts_of_the_energy_eV": {"straining_the_slab": 0.2, "straining_the_adsorbate": 0.01, "joining_the_two_in_those_shapes": -0.61}, "rVV10's_term_within_the_whole_eV": -0.31, "bader_charges_e": {"net_on_the_adsorbate's_atoms": 0.16, "at_its_closest_bonds_before_and_after": {"adsorbate S (which had bonds to 1 C and 1 H)": [0.02, 0.09], "surface Ru (which had 3 H among its neighbours)": [0.21, 0.27]}}, "dipole_of_the_free_adsorbate_debye": 1.59, "work_function_clean_and_covered_eV": [5.08, 4.19], "d_band_centre_of_the_clean_site_from_the_fermi_level_eV": {"Ru": -1.82}, "vibrations": {"about": "Harmonic and unscaled. The slab is fixed but for atoms bonded to the adsorbate (unless 6.5 or more times as heavy as their partner), so some modes are partly the slab's. The zero-point change is with all of it fixed. The adsorbed list has only modes with over 12% of their kinetic energy on the adsorbate. Modes against the surface are rough, and those under 100 cm⁻¹ aren't listed.", "free_per_cm": [3139, 3135, 3045, 2685, 1483, 1469, 1348, 1098, 976, 801, 710, 241], "adsorbed_per_cm": [3142, 3128, 3029, 2639, 1454, 1449, 1334, 1084, 962, 796, 700, 502, 202, 194, 187, 176, 128], "change_of_zero_point_energy_on_adsorption_eV": 0.05}, "other_relaxed_structures": [{"binding": "No atom of it is within bonding distance of the surface, and it has no ordinary hydrogen bond.", "energy_from_the_same_zero_eV": -0.37}], "structure": {"about": "In Å, from the slab's nearest atom, with z along the outward normal.", "cell_ang": [[10.788, 0.0, 0.0], [-5.394, 9.343, 0.0], [0.0, 0.0, 28.0]], "adsorbate": ["C 1.18 -0.77 2.55", "S -0.10 -1.82 1.83", "H 1.02 -0.67 3.62", "H 2.13 -1.28 2.36", "H 1.20 0.21 2.06", "H -1.14 -0.98 2.04"], "nearest_atoms_of_the_slab": ["H 0.00 0.00 0.00", "H -1.53 -2.59 0.02", "H 1.49 -2.56 0.02", "H 2.68 -0.16 0.04", "H -2.69 -0.16 0.05", "Ru 0.00 -1.71 -0.87", "H 1.35 2.19 0.04", "Ru 1.35 0.65 -1.00", "H 4.05 -2.48 0.04", "Ru 2.71 -1.71 -1.00", "Ru -1.36 0.65 -1.00", "H 0.00 -4.79 0.05", "Ru -2.72 -1.71 -1.00", "H -1.36 2.19 0.04", "Ru -1.36 -4.06 -1.00", "H -4.06 -2.48 0.04", "Ru 1.35 -4.05 -1.00"]}}, "as_the_other_functionals_relaxed_it": {"rev-vdW-DF2": {"lattice_longer_by_percent": 0.5, "bond_from_its_S_to_Ru_ang": 2.79}, "vdW-DF2": {"lattice_longer_by_percent": 3.6, "binding": "No atom of it is within bonding distance of the surface, and it has no ordinary hydrogen bond.", "distance_from_its_S_to_Ru_ang": 3.74}, "RPBE": {"lattice_longer_by_percent": 1.4, "binding": "No atom of it is within bonding distance of the surface, and it has no ordinary hydrogen bond.", "distance_from_its_H_to_Ru_ang": 4.53}}, "orbital_levels_from_the_vacuum_eV": {"about": "An empty level within 1.2 eV of the vacuum is left out.", "r²SCAN+rVV10": {"free_adsorbate": {"highest_filled": -5.79}}}, "runs_below": "They are those on the slab with its adsorbate, and any that ran out of memory. The references' had like inputs, and are left out with their warnings. The first steps were stopped after six on purpose, which the DFT code can call a failure.", "run_times": ["relaxations with a learned potential, and not DFT (86 atoms): 11 s on one shared H100.", "search for poses with the learned potential PET-MAD-S 1.6.0 and D3 (86 atoms): 729 s on 16 vCPUs (AMD EPYC).", "r²SCAN+rVV10 first steps from several poses in the DFT code, 3 runs (86 atoms): 451 to 797 s each on 8 vCPUs (AMD EPYC).", "r²SCAN+rVV10 relaxation, 3 runs (86 atoms): 109 to 699 s each on 8 vCPUs (AMD EPYC, Intel Xeon).", "r²SCAN+rVV10 forces at displaced structures, for vibrations, in the DFT code (86 atoms): 4,177 s on 8 vCPUs (Intel Xeon).", "r²SCAN+rVV10 single point, 2 runs (86 atoms): 397 to 711 s each on 8 vCPUs (AMD EPYC).", "rev-vdW-DF2 relaxation (86 atoms): 568 s on 8 vCPUs (Intel Xeon).", "rev-vdW-DF2 single point (86 atoms): 154 s on 8 vCPUs (Intel Xeon).", "vdW-DF2 relaxation (86 atoms): 1,672 s on 8 vCPUs (Intel Xeon).", "vdW-DF2 single point (86 atoms): 161 s on 8 vCPUs (AMD EPYC).", "RPBE relaxation (86 atoms): 576 s on 8 vCPUs (Intel Xeon).", "RPBE single point (86 atoms): 344 s on 8 vCPUs (Intel Xeon)."]}